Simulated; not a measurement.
{"formula": "ZnAl2SiO6", "space_group": "C2/c", "property": "spin–orbit splittings at the band edges", "method": {"name": "r²SCAN with spin–orbit coupling", "program": "dft", "known_error": "In our tests on 11 semiconductors with no atom heavier than tellurium, r²SCAN's split-off energies were typically 5% under the measured ones (in Carrier and Wei, arXiv:cond-mat/0403409), while its gaps are usually too narrow, and its spin splittings have had only one test against measurement (Sakano et al., arXiv:1205.3005)."}, "notes": ["The bands, and so the gap, were made self-consistent with spin–orbit coupling, with no atom moved.", "The crystal has an inversion, which with time reversal keeps every level twofold, so no band's spins are split.", "Coordinates of k are in the reciprocal axes of the conventional cell.", "The remaining notes are on the crystal's structure and ground state.", "The gap in r²SCAN is typically 20 to 30% too narrow, by our tests."], "values": {"r²SCAN_gap_without_the_coupling_eV": 4.45, "r²SCAN_gap_with_the_coupling_eV": 4.45, "valence_top_at": "near k = (0.5, 0, 0.33)", "conduction_bottom_at": "Γ", "valence_spin_splitting_meV": 0, "valence_spin_splitting_coefficient_α_eV_Å": 0, "conduction_spin_splitting_meV": 0, "conduction_spin_splitting_coefficient_α_eV_Å": 0}, "structure": {"cell": {"a": 10.868, "b": 11.058, "c": 5.59, "beta": 120.1}, "sites": [["Zn", "4e", 0, 0.1268, 0.25], ["Al", "8f", 0.2206, 0.0802, 0.1614], ["Si", "4e", 0, 0.7224, 0.25], ["O", "8f", 0.0774, 0.189, 0.0237], ["O", "8f", 0.1176, 0.3537, 0.7257], ["O", "8f", 0.1794, 0.0314, 0.4126]], "relaxed_in": "r²SCAN", "starting_structure": "a calculated one from the Alexandria database"}, "ground_state": {"method": "r²SCAN", "program": "dft", "energy_above_hull_meV_per_atom": 102, "magnetic_order": "none"}, "notes_on_the_results": {"notes": ["Without the coupling, neither edge is a threefold level that lies clear of the other bands, so no split-off energy is given."]}, "run_times": {"this_property": ["r²SCAN+SOC single point with band energies (20 atoms, 36 k-points, with a search for the band edges over many further k-points): 16 s on 16 vCPUs (AMD EPYC)."]}}